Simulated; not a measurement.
{"formula": "SrPd3Si", "space_group": "P4/nmm", "property": "electric field gradients and quadrupole couplings", "method": {"name": "r²SCAN", "program": "our DFT code", "known_error": "In our tests on 74 crystals, 83 quadrupole couplings of various elements lay typically 10% from the measured ones, and within 25% four times in five, though small ones can be far off."}, "notes": ["The gradients are for atoms at rest. Vzz is the tensor's principal value of largest size. A coupling is the size of eQVzz/h, for the isotope's tabulated quadrupole moment Q (Stone, IAEA, INDC(NDS)-0833, 2021). A site's number counts its element's sites in the structure's order."], "caution": "Some of these results are doubtful; see the notes after them.", "values": {"sites": {"Sr": {"Vzz_1e21_V_per_m2": 0.68, "asymmetry": 0.0, "isotope": "87Sr", "quadrupole_coupling_size_MHz": 5.02, "highest_NQR_line_MHz": 0.836}, "Pd1": {"Vzz_1e21_V_per_m2": -8.11, "asymmetry": 0.0, "Vzz_axis": "along c (towards a neighbouring Si)", "isotope": "105Pd", "quadrupole_coupling_size_MHz": 129, "highest_NQR_line_MHz": 38.8}, "Pd2": {"Vzz_1e21_V_per_m2": -5.95, "asymmetry": 0.72, "Vzz_axis": "at 46° to its shortest bond (to Si)", "isotope": "105Pd", "quadrupole_coupling_size_MHz": 94.9, "highest_NQR_line_MHz": 26.3}, "Si": {"Vzz_1e21_V_per_m2": -3.1, "asymmetry": 0.0}}}, "structure": {"origin_choice": 2, "cell": {"a": 5.983, "c": 5.283}, "sites": [["Sr", "2a", 0.75, 0.25, 0], ["Pd", "2c", 0.25, 0.25, 0.1578], ["Pd", "4e", 0, 0, 0.5], ["Si", "2c", 0.25, 0.25, 0.7213]], "relaxed_in": "r²SCAN", "starting_structure": "a calculated one, made by putting other elements into a structure from the Materials Project or the Crystallography Open Database and relaxing it with the learned potential PET-OMat"}, "ground_state": {"method": "r²SCAN", "program": "our DFT code", "energy_above_hull_meV_per_atom": 50, "magnetic_order": "none"}, "notes_on_the_results": {"notes": ["By Löwdin's projections, Pd1's d orbitals hold 9.36 electrons, and dxy + dx²−y² − (dxz + dyz)/2 − dz² is +0.18, with z along the axis of Vzz; Pd2's d orbitals hold 9.34 electrons, and dxy + dx²−y² − (dxz + dyz)/2 − dz² is +0.05, with z along the axis of Vzz. These counts move charge from anions to cations, so they compare only between sites with like neighbours, and to about 0.03 electron. A positive imbalance makes Vzz more positive, but uneven p orbitals, which aren't counted, often outweigh it.", "The gradient at Pd1 and Pd2 is what is left of large parts that cancel. In our repeats of gradients over 0.3 × 10²¹ V/m² that passed our other checks, our DFT code's and VASP's sizes differed by over a quarter at 3 of 36 sites of Pd and 12 of 55 of Pt.", "At Sr and Si, a coarser mesh of k-points may change the gradient by up to a quarter, or by 0.04 × 10²¹ V/m² where it is small.", "The remaining notes are on the crystal's structure and ground state.", "The crystal lies 50 meV per atom above another structure of this formula, one built by analogy with a form of SrPd₃P, in space group P4mm."]}, "run_times": {"this_property": ["Our DFT code, r²SCAN single point with electric field gradients (10 atoms, 2,178 k-points): 17 s on 16 vCPUs (AMD EPYC).", "Our DFT code, r²SCAN single point with electric field gradients (10 atoms, 972 k-points): 24 s on 4 vCPUs (AMD EPYC).", "Our DFT code, r²SCAN single point (10 atoms, 490 k-points): 22 s on 4 vCPUs (AMD EPYC).", "Together these used 7.6 vCPU-minutes."]}}